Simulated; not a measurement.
{"formula": "LiRuSn4", "space_group": "I4/mcm", "property": "plasma frequency and Fermi velocity", "method": {"name": "r²SCAN", "program": "The DFT code and BoltzTraP2 26.3.1", "known_error": "In our tests on 28 metals, its plasma frequencies missed the measured ones by 13% in the median and were mostly too high, most of all in the magnets Fe and FeSn, at 1.7 and 2.6 times the measured."}, "notes": ["BoltzTraP2 interpolated the bands from 1352 irreducible k-points. The sums over the Fermi surface are at 300 K, without spin–orbit coupling. The plasma frequency is Drude's, unscreened. All electrons are taken to have one mean free path λ, which isn't calculated. Correlations that make electrons heavier are left out."], "structure": {"cell": {"a": 6.672, "c": 11.15}, "sites": [["Li", "4c", 0, 0, 0], ["Ru", "4a", 0, 0, 0.25], ["Sn", "16l", 0.1594, 0.6594, 0.138]], "relaxed_in": "r²SCAN", "starting_structure": "a measured one from the Crystallography Open Database"}, "values": {"plasma_frequency_eV": 3.64, "rms_fermi_velocity_1e5_m_per_s": 5.38, "resistivity_times_mean_free_path_1e-16_ohm_m2": 21.1, "lowest_plasma_frequency_eV": 2.95, "highest_plasma_frequency_eV": 4.72, "resistivity_times_mean_free_path_along_best_axis_1e-16_ohm_m2": 13.6, "resistivity_times_mean_free_path_along_worst_axis_1e-16_ohm_m2": 29.3}, "ground_state": {"method": "r²SCAN", "program": "dft", "energy_above_hull_meV_per_atom": 0, "magnetic_order": "none"}, "notes_on_the_results": {"notes": ["The plasma frequency is 2.95 eV in the ab plane and 4.72 along c, with a root mean square of 3.64. On their own k-mesh, these sums have 0.36 states per eV and atom at the Fermi level.", "The resistivity times λ is 29.3 × 10⁻¹⁶ Ω m² in the ab plane and 13.6 along c, with a harmonic mean of 21.1."]}, "run_times": {"this_property": ["r²SCAN single point with band energies (12 atoms, 200 k-points, bands at 40 k-points): 19 s on 4 vCPUs (AMD EPYC).", "r²SCAN single point with band energies, 8 runs (12 atoms, 200 k-points): from 12 s (bands at 84 k-points) to 48 s (bands at 1,352 k-points) on 16 vCPUs (AMD EPYC), summing to 2.9 min.", "BoltzTraP2, band interpolation and Boltzmann transport, 5 runs (12 atoms, 3 bands): from 5 s (40 irreducible k-points) to 13 s (1,352 irreducible k-points) on 4 vCPUs (Intel Xeon), summing to 35 s.", "Together these used 49 vCPU-minutes."]}}